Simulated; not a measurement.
{"formula": "Rb2CeAcSe4", "space_group": "P2/m", "property": "effective masses", "method": {"name": "r²SCAN+rVV10 without spin–orbit coupling or phonons, as the bare bands' conductivity masses, averaged over each edge's carriers at 300 K", "program": "The DFT code and BoltzTraP2 26.3.1"}, "notes": ["A carrier's mass is the harmonic mean over directions.", "The distance to the next band is the least at one k-point, among the states within 0.1 eV of the edge.", "Spin–orbit coupling on its heavy atoms can change the masses markedly.", "The moments are held in their order, which a real crystal may have lost at 300 K. Another order, even of nearly the same energy, can halve or double a heavy mass.", "Values are capped at 50 mₑ. A heavier mass is only rough, and the interpolation's noise can make it far too light.", "The remaining notes are on the crystal's structure and ground state.", "r²SCAN leaves the 4f electron of trivalent Ce at the Fermi level, which can make an insulator a metal. A partly filled 4f shell has several states in r²SCAN, and a calculation can end in one that is up to 0.1 eV per atom above the lowest.", "r²SCAN+rVV10 can choose the wrong magnetic order, or give one to a crystal that really has none."], "caution": "Some of these results are doubtful; see the notes after them.", "values": {"electron_mass_mₑ": 24, "electron_masses_by_direction_mₑ": {"along b": 11, "along a": 38, "normal to the ab plane": "over 50"}, "electron_density_of_states_mass_mₑ": 16, "effective_density_of_conduction_states_at_300_K_per_cm3": 1.6e+21, "distance_to_the_next_conduction_band_of_its_spin_eV": 0.0, "hole_mass_mₑ": "over 50", "hole_masses_by_direction_mₑ": {"at 9° from c": "over 50", "at 9° from the normal to the bc plane": "over 50", "along b": "over 50"}, "hole_density_of_states_mass_mₑ": 25, "effective_density_of_valence_states_at_300_K_per_cm3": 3.2e+21, "distance_to_the_next_valence_band_of_its_spin_eV": 1.48}, "structure": {"cell": {"a": 7.775, "b": 4.487, "c": 8.308, "beta": 108.19}, "sites": [["Rb", "1a", 0, 0, 0], ["Rb", "1e", 0.5, 0.5, 0], ["Ce", "1f", 0, 0.5, 0.5], ["Ac", "1g", 0.5, 0, 0.5], ["Se", "2m", 0.2262, 0, 0.7045], ["Se", "2n", 0.2544, 0.5, 0.2907]], "relaxed_in": "r²SCAN+rVV10", "starting_structure": "a calculated one from the Alexandria database"}, "ground_state": {"method": "r²SCAN+rVV10", "program": "dft", "energy_above_hull_meV_per_atom": 6, "magnetic_order": "antiferromagnetic", "kind_of_order_is_decided_in_this_method": false}, "notes_on_the_results": {"notes": ["Electrons: 10.7 mₑ along b, 38.1 along a and 230 normal to the ab plane, with a harmonic mean of 24.3. Their density-of-states mass, with all bands and valleys, is 15.8 mₑ. At the edge's own wavevector, the next band of its spin lies 0.05 eV higher. Among the states within 0.1 eV of the edge, that vertical distance falls to zero.", "Holes: 3000 mₑ at 9° from c, 6800 at 9° from the normal to the bc plane and 19000 along b, with a harmonic mean of 5600. Their density-of-states mass, with all bands and valleys, is 25.3 mₑ. At the edge's own wavevector, the next band of its spin lies 1.48 eV lower. Among the states within 0.1 eV of the edge, that vertical distance is no smaller.", "HSE06 puts a band edge in another valley, so the masses may differ from these.", "The gap of these bands, 1.08 eV, is well under HSE06's, 3.12, so their edges may be other states than the real ones, or have other shapes.", "The conduction band may be cerium's 4f, which r²SCAN misplaces.", "The magnetic cell is twice as large as the crystal's primitive cell. That folds the bands, so the next band can be the same one, brought from another wavevector.", "The remaining notes are on the crystal's structure and ground state.", "The magnetic order is undecided, since the lowest states are too close to rank with confidence.", "The gap depends on the order: in r²SCAN+rVV10 and on the same k-points, another state, with a net moment of 1.0 μB per formula unit, has a gap that is 0.08 eV narrower.", "Beside the open 4f shell of trivalent Ce, the gap in r²SCAN+rVV10 usually opens at the 4f levels, and one of this size was typically a third of HSE06's in our tests."], "on_the_method": {"known_error": "We have no test on magnets or on bands as narrow as its electrons' and holes', whose masses depend strongly on the functional, and whose real carriers often hop as small polarons."}}, "run_times": {"this_property": ["r²SCAN+rVV10 single point with band energies, 6 runs (16 atoms, 72 k-points, spin-polarised): from 2.0 min (bands at 1 k-point) to 7.6 min (bands at 320 k-points) on 16 vCPUs (Intel Xeon), summing to 28 min.", "BoltzTraP2, band interpolation and Boltzmann transport (16 atoms, 14 bands, 342 irreducible k-points): 7 s on 4 vCPUs (AMD EPYC).", "Together these used 7.5 vCPU-hours."]}}